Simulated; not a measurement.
{"formula": "K2Na2Eu4Nb2O13", "space_group": "C2/c", "property": "electric field gradients and quadrupole couplings", "method": {"name": "r²SCAN", "program": "dft", "known_error": "In our tests on 74 crystals, none a known magnet or with a U, 83 quadrupole couplings lay typically 10% from the measured ones, but small ones can be far off, and in four salts with nearly degenerate d orbitals Fe's Mössbauer splittings were mostly 1.6 to 3 times too large."}, "notes": ["The gradients are for atoms at rest. Vzz is the tensor's principal value of largest size. A coupling is the size of eQVzz/h, for the isotope's tabulated quadrupole moment Q (Stone, IAEA, INDC(NDS)-0833, 2021). A site's number counts its element's sites in the structure's order.", "Spin–orbit coupling is left out, which can move the gradients at and beside Eu. In our tests it moved some heavy elements' by next to nothing, and Bi's in Bi₂Se₃ by over half.", "The gradients are those of the magnetic state, whose order, uneven filling of the orbitals or slight distortion can give a site a gradient or an asymmetry that the structure's symmetry forbids. Where it makes a site's atoms differ, the largest is given. An NQR line leaves out the hyperfine field of that order, which would split it.", "The remaining notes are on the crystal's structure and ground state.", "r²SCAN puts Eu's filled 4f levels too high, which narrows the gap of a compound of divalent Eu or closes it, and its volume can be 5% too small. It also binds trivalent Eu too weakly, by about 0.6 eV for each Eu atom beyond its usual error, in our test against measurement.", "Beside the open 4f shell of trivalent Ce, Eu or Yb, the gap in r²SCAN usually opens at the 4f levels, and was 4 to 8 times too narrow in our tests on five oxides.", "r²SCAN can choose the wrong magnetic order, or give one to a crystal that really has none."], "caution": "Some of these results are doubtful; see the notes after them.", "values": {"sites": {"K": {"Vzz_1e21_V_per_m2": 1.37, "asymmetry": 0.67, "isotope": "39K", "quadrupole_coupling_size_MHz": 1.99, "highest_NQR_line_MHz": 1.07}, "Na": {"Vzz_1e21_V_per_m2": 0.72, "asymmetry": 0.23, "Vzz_axis": "at 56° to its shortest bond (to O)", "isotope": "23Na", "quadrupole_coupling_size_MHz": 1.82, "highest_NQR_line_MHz": 0.917}, "Eu1": {"Vzz_1e21_V_per_m2": null}, "Eu2": {"Vzz_1e21_V_per_m2": null}, "Nb": {"Vzz_1e21_V_per_m2": 9.24, "asymmetry": 0.82, "isotope": "93Nb", "quadrupole_coupling_size_MHz": 71.5, "highest_NQR_line_MHz": 11.3}, "O1": {"Vzz_1e21_V_per_m2": -1.53, "asymmetry": 0.26, "isotope": "17O", "quadrupole_coupling_size_MHz": 0.947, "highest_NQR_line_MHz": 0.28}, "O2": {"Vzz_1e21_V_per_m2": 0.79, "asymmetry": 0.54, "isotope": "17O", "quadrupole_coupling_size_MHz": 0.489, "highest_NQR_line_MHz": 0.14}, "O3": {"Vzz_1e21_V_per_m2": 0.77, "asymmetry": 0.54, "isotope": "17O", "quadrupole_coupling_size_MHz": 0.479, "highest_NQR_line_MHz": 0.137}, "O4": {"Vzz_1e21_V_per_m2": -1.91, "asymmetry": 0.91, "isotope": "17O", "quadrupole_coupling_size_MHz": 1.18, "highest_NQR_line_MHz": 0.318}, "O5": {"Vzz_1e21_V_per_m2": 1.1, "asymmetry": 0.32, "isotope": "17O", "quadrupole_coupling_size_MHz": 0.682, "highest_NQR_line_MHz": 0.201}, "O6": {"Vzz_1e21_V_per_m2": -1.56, "asymmetry": 0.72, "isotope": "17O", "quadrupole_coupling_size_MHz": 0.965, "highest_NQR_line_MHz": 0.267}, "O7": {"Vzz_1e21_V_per_m2": 0.56, "asymmetry": 0.23, "isotope": "17O", "quadrupole_coupling_size_MHz": 0.347, "highest_NQR_line_MHz": 0.103}}}, "structure": {"cell": {"a": 24.123, "b": 5.656, "c": 11.198, "beta": 116.62}, "sites": [["K", "8f", 0.2495, 0.0493, 0.1334], ["Na", "8f", 0.1584, 0.4648, 0.5234], ["Eu", "8f", 0.0627, 0.0414, 0.9486], ["Eu", "8f", 0.0627, 0.4663, 0.6744], ["Nb", "8f", 0.1513, 0.0318, 0.2824], ["O", "4e", 0, 0.7418, 0.25], ["O", "8f", 0.001, 0.2509, 0.4786], ["O", "8f", 0.1021, 0.23, 0.342], ["O", "8f", 0.1308, 0.1915, 0.6377], ["O", "8f", 0.1319, 0.2737, 0.1415], ["O", "8f", 0.1339, 0.2276, 0.8756], ["O", "8f", 0.2358, 0.0593, 0.3765]], "relaxed_in": "r²SCAN", "starting_structure": "a measured one from the Crystallography Open Database"}, "ground_state": {"method": "r²SCAN", "program": "dft", "energy_above_hull_meV_per_atom": 0, "magnetic_order": "ferromagnetic", "kind_of_order_is_decided_in_this_method": false}, "notes_on_the_results": {"notes": ["In 10²¹ V/m², Vzz comes out as +9.62 (asymmetry 0.52) at Eu1 and +8.27 (asymmetry 0.89) at Eu2. That isn't given as a value, since the f shell isn't half full, and this calculation can't be relied on for which of its orbitals are filled.", "Where the asymmetry is near 1, Vzz's sign and axis say little.", "The remaining notes are on the crystal's structure and ground state.", "Its Eu has a moment of about 6 μB, which marks it as trivalent, or nearly so. The real trivalent ion has no moment in its ground state, since its orbital moment, which is left out here, cancels its spin. r²SCAN also puts its one empty majority-spin 4f level at or just above the Fermi level, which closes any real gap or makes it far too narrow.", "The magnetic order is undecided, since the lowest states are too close to rank with confidence."]}, "run_times": {"this_property": ["r²SCAN single point with electric field gradients (46 atoms, 64 k-points, spin-polarised): 3.5 min on 16 vCPUs (AMD EPYC)."]}}